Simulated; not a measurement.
{"formula": "BaZnAsF", "space_group": "P4/nmm", "property": "surface energy and band edges", "of": {"face": "(1 0 1)", "termination": "Ba, with ZnF at 0.63 Å beneath it as cut"}, "method": {"name": "r²SCAN on a slab, with HSE06 for the band edges that are marked so", "program": "dft", "known_error": "In our tests on ten faces, ionisation energies were on average 0.4 eV off in HSE06 and 0.8 in r²SCAN, and up to 1.1 and 1.7 too low (MgO), and seven faces' affinities 0.3 and 0.4 eV off on average, and up to 0.9 and 1.2; the surface energy is untested."}, "notes": ["The cut breaks 9.0 Ba–As (3.46 Å), 4.5 Ba–F (2.63 Å) and 4.5 Zn–As (2.58 Å) bonds per nm², besides 4.5 Zn–Zn (2.99 Å) contacts, for the two new faces together.", "The slab is bare and stoichiometric. A learned potential (PET-OMat) chose its cut and starting positions, from which r²SCAN relaxed it, with its middle held. A reconstruction may have been missed."], "values": {"surface_energy_J_per_m2": 0.64, "ionisation_energy_eV": 2.44, "electron_affinity_eV": 1.85, "ionisation_energy_hse06_eV": 2.62, "electron_affinity_hse06_eV": 1.61, "gap_at_face_eV": 0.59, "tensile_surface_stress_averaged_over_directions_N_per_m": 0.2, "outer_atoms_move_out_from_slab_middle_A": {"Ba": -0.14}}, "structure": {"origin_choice": 2, "cell": {"a": 4.234, "c": 9.566}, "sites": [["Ba", "2c", 0.25, 0.25, 0.3366], ["Zn", "2a", 0.75, 0.25, 0], ["As", "2c", 0.25, 0.25, 0.8455], ["F", "2b", 0.75, 0.25, 0.5]], "relaxed_in": "r²SCAN", "starting_structure": "a calculated one from the Materials Project", "slab": {"atoms": 40, "thickness_A": 19.4, "surface_cell": {"a": 4.23, "b": 10.46, "gamma": 90.0}}}, "ground_state": {"method": "r²SCAN", "program": "dft", "energy_above_hull_meV_per_atom": 0, "magnetic_order": "none"}, "notes_on_the_results": {"notes": ["Another cut of this face gives 0.59 J/m².", "The remaining notes are on the crystal's structure and ground state.", "At its size, the gap in r²SCAN is typically 20 to 40% too narrow, by our tests, and can be under half the real one."]}, "run_times": {"this_property": ["The learned potential PET-OMat, first guess at the structure, which DFT may not use (8 atoms): 12 s on 4 vCPUs (AMD EPYC).", "The learned potential PET-OMat, screening and relaxations of candidate slabs, 3 runs (at most 128 atoms): from 26 s (1 face) to 3.6 min (13 faces) on 16 vCPUs, summing to 4.6 min.", "r²SCAN relaxation in a fixed cell, 8 runs (cell with vacuum): from 16 s (24 atoms, 18 k-points, 4 steps) to 81 s (48 atoms, 12 k-points, 6 steps) on 16 vCPUs (AMD EPYC), summing to 4.7 min.", "r²SCAN single point, 8 runs: from 12 s (8 atoms, 231 k-points) to 50 s (32 atoms, 8 k-points, cell with vacuum) on 4 vCPUs, summing to 4.3 min.", "r²SCAN single point, 7 runs (21 k-points, cell with vacuum): from 13 s (24 atoms) to 40 s (40 atoms) on 16 vCPUs (AMD EPYC), summing to 2.7 min.", "r²SCAN single point with band energies, 4 runs (21 k-points, bands at 21 k-points, cell with vacuum): from 48 s (40 atoms) to 62 s (48 atoms) on 16 vCPUs (AMD EPYC), summing to 3.5 min.", "r²SCAN single point with band energies (8 atoms, 147 k-points, bands at 1 k-point): 12 s on 4 vCPUs (AMD EPYC).", "HSE06 single point (8 atoms, 147 k-points): 17 s on 16 vCPUs (AMD EPYC).", "HSE06 single point, 4 runs (8 k-points, cell with vacuum): from 6.7 min (24 atoms) to 47 min (32 atoms) on 16 vCPUs (AMD EPYC), summing to 88 min.", "Together these used 28 vCPU-hours.", "These runs were for 4 cuts of its faces together."]}}